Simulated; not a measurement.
{"step": "MoH2* + H* → MoH* + H2*", "face": "tetragonal MoSi₂(112)", "about": "Part of a network of reactions for the thermal atomic layer deposition of MoSi2 on itself. The slab was cut from the crystal at rev-vdW-DF2's lattice (a = 3.215, c = 7.867 Å), and is 8.3 Å thick, with its lowest 57% of atoms held and Si outermost. In rev-vdW-DF2 it had the lowest surface energy of 19 endings of 9 low-index faces that aren't polar, each in its smallest cell, at chemical potentials midway between those of the film's equilibria with its two neighbouring solids. In rev-vdW-DF2's tests of this slab with Cl, CO and an adatom, a finer k-mesh than the energies' moved an energy of adsorption by up to 0.02 eV (1.8%), a wider cell (where the site was the same) by 0.03 eV (2.3%), and more held layers by 0.09 eV (7.4%), where the percentages are of those energies' mean size. Its outer atoms shift off their symmetric places, in patterns that lie within 0.02 eV a cell of one another. The film is taken to be this form of the crystal, though it may grow in another, or be amorphous.", "method": "Plane-wave PAW DFT in our DFT code. rev-vdW-DF2 made the structures and vibrations, from starts that learned potentials proposed, and r²SCAN+rVV10, optB88-vdW and RPBE are single points on those structures. optB88-vdW is close kin to rev-vdW-DF2, so their agreement shows little, and RPBE has no dispersion, so it binds large fragments too weakly. A star marks what is adsorbed. Each fragment is alone in its cell on a clean face, where a film that grows is crowded and rough. Energies are electronic, with no zero-point energy unless they say so. The slab is Mo24Si60, with its lowest 48 atoms held, in a cell of 1.24 nm² by 25 Å, with a dipole correction. Its k-mesh is 2×2 shifted for structures and 3×3 for energies, which are extrapolated from a Gaussian smearing of 0.2 eV. Each energy had a search for lower electronic states. rev-vdW-DF2's also tested for a magnet, and the other methods have spin only where it found one. Wavenumbers are with the slab held still, so by the reduced mass the stretch of a bond to one of its atoms is too low, by up to about half where that atom is much the lighter. Reactants and products are each at their lowest found, and apart, from runs that aren't among those timed here. For a metal complex that any cycle doses, a whole silane, H2, O2, O3 and N2O, that is only among the forms in which it lands from the gas. Atoms count as bonded within 1.22 times the sum of their covalent radii plus 0.1 Å, and hollows of different stacking aren't told apart.", "search": "The learned potential PET-MAD began 18 scans and 40 guesses with the bonds half made, and refined the lowest, which it also tried at 24 other places. Another learned potential climbed from 32 copies of the lowest tops. DFT tried 4 of the lowest paths, and a lower one may exist. Moves between sites and conformers are taken to be faster than the step. One calculator jumped between all these structures, which is the likely cause of any warning on its trajectory's energy.", "known_errors": ["Against 15 barriers of small molecules on Ru, Rh, Ir and NiAl, derived from measurements (three are those of functionals that match molecular beams, one of them RPBE), the mean absolute error was 0.41 eV (46% of the mean size) in rev-vdW-DF2, 0.50 (55%) in r²SCAN+rVV10, 0.35 (39%) in optB88-vdW and 0.16 (18%) in RPBE. On average rev-vdW-DF2 put the 7 from the gas 0.56 eV (77%) too low, the 5 splittings on the surface 0.29 eV (31%) too low and the 3 recombinations 0.28 eV (22%) too high. In rev-vdW-DF2, 29 differences between them of over 0.2 eV (0.87 on average) were 58% off, and 86% had the right sign. So rev-vdW-DF2 missed our pass mark (0.2 eV and 25%, with differences under 50% off and 85% right in sign). RPBE met it. Trends between faces are barely tested. No measured case had a halogen, a precursor or a large ligand, or was on Mo or a silicide.", "In all 26 whole reactions that were checked against tabulated enthalpies (of metal halides, carbonyls and RuO₄), all four methods put the way from the gaseous precursor to the film too far uphill, by a mean 1.6 to 1.9 eV a molecule (47% to 57% of the mean size). Their spread doesn't show this error, and how it's shared among the steps is unknown.", "A random 162 steps were searched again on PET-MAD alone, about three times as hard and from another seed. In rev-vdW-DF2 its top was over 0.1 eV lower (about 14% of a typical barrier) in 24, and that much higher in 11. Only 10 of the lower ones were converged saddles that lead to the products, and those were at most 0.5 eV lower.", "As a test of the program alone, VASP made r²SCAN+rVV10 single points on the same structures for 1099 steps of smaller fragments without spin. Its barriers differed from our DFT code's by a mean 0.004 eV (0.6% of their mean size), and by at most 0.03."], "outcome": "On the lowest proposed path DFT couldn't converge this step's saddle, so the barrier is only an estimate, which may be too high or too low. The top is no stationary point: DFT relaxed it with its reacting coordinates held where PET-MAD's path was highest, and with springs on any other bond within the adsorbate that was about to part. ", "reaction_energy_eV": {"rev-vdW-DF2": 0.91, "r²SCAN+rVV10": 1.11, "optB88-vdW": 0.88, "RPBE": 0.83, "range": "0.28 eV, 30% of their mean size (0.23 eV without RPBE)", "signs": "agree"}, "in_rev-vdW-DF2": {"apart": {"MoH2*": "Mo to 2 Mo and 5 Si; H to 1 Si (×2)", "H*": "H to 1 Si", "MoH*": "Mo to 2 Mo and 5 Si; H to 1 Si", "H2*": "no bond to the slab"}, "at_the_top": {"bonds_to_the_slab_Å": {"Mo1–Si(s)": [2.41, 2.48, 2.5, 2.5, 2.52], "Mo1–Mo(s)": [3.17, 3.28], "H2–Si(s)": [1.74]}, "own_bonds_Å": {"Mo1–H2": 1.9, "H3–H4": 0.75}, "bader_charge_e": -0.38, "bader_charges_e": {"Mo1": 0.14, "H2": -0.5, "H3": -0.01, "H4": -0.01}, "work_function_eV": {"clean": 4.58, "with_it": 4.44}, "d_band_centre_of_the_bonded_atoms_when_clean_eV": -0.28, "largest_move_of_a_slab_atom_Å": 0.34, "wavenumbers_cm-1": "402i 364i 54 142 176 182 185 219 519 762 1325 4336", "structure_Å": "Mo1 0.00 0.00 0.72; H2 0.50 -1.57 1.66; H3 -0.71 3.18 3.05; H4 -1.10 2.75 2.59; Si(s) 0.01 0.12 -1.76; Mo(s) 2.46 -0.68 -1.16; Mo(s) -0.79 2.57 -1.16; Si(s) 1.52 1.69 -0.32; Si(s) -1.61 -1.51 -0.49; Si(s) 0.79 -2.18 0.06; Si(s) -2.25 0.89 0.08"}}, "notes": ["Another path has a saddle in rev-vdW-DF2, at +0.94 eV from this top."], "run_times": ["a search for a fragment's poses with the learned potential PET-MAD (87 atoms): 228 s on 16 vCPUs (Intel Xeon).", "a search for a step's saddles with the learned potential PET-MAD (88 atoms): 3,537 s on 16 vCPUs (Intel Xeon).", "rev-vdW-DF2 search for a saddle and its ends in our DFT code, with the learned potential PET-MAD choosing the steps, 2 runs (88 atoms): 360 to 1,569 s each on 16 vCPUs (AMD EPYC, Intel Xeon).", "rev-vdW-DF2 relaxation of a slab in our DFT code (84 atoms): 23 s on 16 vCPUs (AMD EPYC).", "rev-vdW-DF2 single point on a slab in our DFT code, with a search for lower electronic states, 3 runs (84 to 88 atoms): 16 to 240 s each on 16 vCPUs (AMD EPYC).", "r²SCAN+rVV10 single point on a slab in our DFT code, with a search for lower electronic states, 2 runs (84 to 88 atoms): 92 to 198 s each on 16 vCPUs (AMD EPYC, Intel Xeon).", "optB88-vdW single point on a slab in our DFT code, with a search for lower electronic states, 2 runs (84 to 88 atoms): 29 to 35 s each on 16 vCPUs (AMD EPYC).", "RPBE single point on a slab in our DFT code, with a search for lower electronic states, 2 runs (84 to 88 atoms): 25 to 41 s each on 16 vCPUs (AMD EPYC).", "searches for saddles and their ends with a learned potential, and not DFT (88 atoms): 19 s on one shared H100.", "rev-vdW-DF2 force constants of an adsorbate by finite differences in our DFT code (88 atoms): 695 s on 16 vCPUs (Intel Xeon)."]}